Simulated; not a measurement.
{"formula": "TlIBr5", "space_group": "P-1", "property": "electric field gradients and quadrupole couplings", "method": {"name": "r²SCAN+rVV10", "program": "dft", "known_error": "In our tests on 74 crystals, 83 quadrupole couplings of various elements lay typically 10% from the measured ones, and within 25% four times in five, though small ones can be far off."}, "notes": ["The gradients are for atoms at rest. Vzz is the tensor's principal value of largest size. A coupling is the size of eQVzz/h, for the isotope's tabulated quadrupole moment Q (Stone, IAEA, INDC(NDS)-0833, 2021). A site's number counts its element's sites in the structure's order.", "Spin–orbit coupling is left out, which can move the gradients at and beside Tl and I. In our tests it moved some heavy elements' by next to nothing, and Bi's in Bi₂Se₃ by over half.", "We haven't compared a gradient at Tl with measurement, so the known error doesn't cover it.", "The remaining notes are on the crystal's structure and ground state.", "The gap of a halide in r²SCAN+rVV10 is typically 25 to 35% too narrow, by our tests.", "With spin–orbit coupling a gap in r²SCAN+rVV10 is usually too narrow, so it needn't be nearer the real one than the gap without."], "caution": "Some of these results are doubtful; see the notes after them.", "structure": {"cell": {"a": 6.295, "b": 7.837, "c": 12.285, "alpha": 103.01, "beta": 98.11, "gamma": 108.58}, "sites": [["Tl", "2i", 0.1398, 0.5502, 0.2124], ["I", "1a", 0, 0, 0], ["I", "1h", 0.5, 0.5, 0.5], ["Br", "2i", 0.1923, 0.3567, 0.9956], ["Br", "2i", 0.2363, 0.2483, 0.2972], ["Br", "2i", 0.2453, 0.7141, 0.4787], ["Br", "2i", 0.2724, 0.6225, 0.7901], ["Br", "2i", 0.4795, 0.8332, 0.2219]], "relaxed_in": "r²SCAN+rVV10", "starting_structure": "a calculated one from the Alexandria database"}, "values": {"sites": {"Tl": {"Vzz_1e21_V_per_m2": -49.8, "asymmetry": 0.29}, "I1": {"Vzz_1e21_V_per_m2": 163, "asymmetry": 0.15, "isotope": "127I", "quadrupole_coupling_size_MHz": 2718, "highest_NQR_line_MHz": 811}, "I2": {"Vzz_1e21_V_per_m2": -156, "asymmetry": 0.06, "isotope": "127I", "quadrupole_coupling_size_MHz": 2590, "highest_NQR_line_MHz": 776}, "Br1": {"Vzz_1e21_V_per_m2": 33.5, "asymmetry": 0.89, "Vzz_axis": "towards a neighbouring I", "isotope": "79Br", "quadrupole_coupling_size_MHz": 250, "highest_NQR_line_MHz": 141}, "Br2": {"Vzz_1e21_V_per_m2": 43.1, "asymmetry": 0.63, "Vzz_axis": "towards a neighbouring I", "isotope": "79Br", "quadrupole_coupling_size_MHz": 322, "highest_NQR_line_MHz": 171}, "Br3": {"Vzz_1e21_V_per_m2": 50.6, "asymmetry": 0.48, "Vzz_axis": "towards a neighbouring I", "isotope": "79Br", "quadrupole_coupling_size_MHz": 378, "highest_NQR_line_MHz": 196}, "Br4": {"Vzz_1e21_V_per_m2": 65.0, "asymmetry": 0.07, "Vzz_axis": "towards a neighbouring Tl", "isotope": "79Br", "quadrupole_coupling_size_MHz": 485, "highest_NQR_line_MHz": 243}, "Br5": {"Vzz_1e21_V_per_m2": 64.2, "asymmetry": 0.09, "Vzz_axis": "towards a neighbouring Tl", "isotope": "79Br", "quadrupole_coupling_size_MHz": 479, "highest_NQR_line_MHz": 240}}}, "ground_state": {"method": "r²SCAN+rVV10", "program": "dft", "energy_above_hull_meV_per_atom": 71, "magnetic_order": "none"}, "notes_on_the_results": {"notes": ["By Löwdin's projections, Br3's p orbital along the axis of Vzz holds 1.46 electrons, and the two across it 1.90 each on average; Br4's p orbital along the axis of Vzz holds 1.39 electrons, and the two across it 1.93 each on average; Br5's p orbital along the axis of Vzz holds 1.40 electrons, and the two across it 1.93 each on average. These counts move charge from anions to cations, so they compare only between sites with like neighbours, and to about 0.03 electron. In our tests such counts followed large changes of a gradient, but not always those of about 10%.", "Where the asymmetry is near 1, Vzz's sign and axis say little.", "The remaining notes are on the crystal's structure and ground state.", "The crystal's relaxation began in space group P1 with 14 atoms in the primitive cell, and ended within 0.03 Å of the higher symmetry of space group P-1."]}, "run_times": {"this_property": ["r²SCAN+rVV10 single point with electric field gradients (14 atoms, 90 k-points): 14 s on 16 vCPUs (AMD EPYC).", "r²SCAN+rVV10 single point (14 atoms, 90 k-points): 72 s on 16 vCPUs (Intel Xeon).", "Together these used 23 vCPU-minutes."]}}